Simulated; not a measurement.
{"formula": "MgZn2Te3", "space_group": "Cc", "property": "point defect", "of": {"defect": "Mn on Mg's site"}, "method": {"name": "HSE06 supercell at one k-point, with the atoms held where r²SCAN+rVV10 left them after a search in PBEsol, and corrected for its size", "program": "VASP 6.6.1, with our DFT code for the band gap and the permittivities, and pydefect 0.10.1 for the correction", "known_error": "Twelve levels of V to Ni in five semiconductors, none an oxide or halide, lay 0.2 eV too near the valence band on average and up to 0.75."}, "notes": ["Charges from +3 to −3 were calculated, in a supercell of 48 atoms whose images lie 11.6 Å apart. There, at one mean-value k-point, away from Γ, VASP relaxed 35 defect structures with PBEsol, and then, with r²SCAN+rVV10, the best at each charge that the defect held. A relaxation stops, often at its first step in the second functional, once it is predicted to gain under 4 meV more in the first or 8 meV in the second, and that gain is counted. One that runs out of steps may have up to 50 meV left. The size correction (after Kumagai and Oba) uses a static permittivity of 9.2 to 9.3 by axis.", "Where Mn has a partly filled d or f shell, its levels are less sure, since its structures and spins come from semilocal functionals, and a hybrid too can misplace such a shell.", "Only the nearest neighbours are listed, so longer bonds may be left out.", "The remaining notes are on the crystal's structure and ground state.", "The gap in r²SCAN+rVV10 is typically 20 to 30% too narrow, by our tests.", "With spin–orbit coupling a gap in r²SCAN+rVV10 is usually too narrow, so it needn't be nearer the real one than the gap without."], "caution": "Some of these results are doubtful; see the notes after them.", "values": {"host_band_gap_eV": 2.59, "stable_charges": [0], "transition_levels": []}, "structure": {"cell": {"a": 7.594, "b": 13.187, "c": 7.57, "beta": 109.24}, "sites": [["Mg", "4a", 0, 0.0854, 0], ["Zn", "4a", 0.0005, 0.2537, 0.4993], ["Zn", "4a", 0.0011, 0.417, -0.0005], ["Te", "4a", 0.3681, 0.4094, 0.1139], ["Te", "4a", 0.3702, 0.2424, 0.6284], ["Te", "4a", 0.3875, 0.082, 0.1295]], "relaxed_in": "r²SCAN+rVV10", "starting_structure": "a calculated one from the Alexandria database"}, "ground_state": {"method": "r²SCAN+rVV10", "program": "our DFT code", "energy_above_hull_meV_per_atom": 15, "magnetic_order": "none"}, "notes_on_the_results": {"notes": ["VASP then ran HSE06 on three of the defect's structures and on the perfect cell, with the atoms held. Those are the states that were stable in r²SCAN or might become so, with any other spin that lay lowest in PBEsol but that neither of the two could hold, and the hybrid hasn't tested any other charge. The valence-band top is the perfect cell's highest level, moved by r²SCAN's step from its k-point to the true top, and the gap of 2.6 eV is HSE06's by our DFT code. These values leave out spin–orbit coupling, which narrows the ground state's gap by 0.25 eV.", "The defect is neutral at every Fermi level, with no level found in the gap. No positive state was found to be stable in the gap. No negative state was found to be stable in the gap (though the crossing (0/−1) lies only 0.49 eV inside the conduction band).", "Counting from the valence-band top, the study from r²SCAN+rVV10's energies, in the same gap, has no level in the gap.", "At a charge of 0, with five unpaired electrons and 98% of the atoms' spin on one Mn, it has 4 Te at 2.74 Å, where Mg had 4 Te at 2.77 Å.", "In HSE06 some of the charge is in a band at a charge of +3, so that state is left out.", "HSE06 often makes so wide a gap too narrow, by a few tenths of an eV or, in the widest, by over 2 eV, so levels may lie further from one edge or both than is given, and one just inside the true gap may be missed."]}, "run_times": {"this_property": ["Our DFT code, r²SCAN single point, 2 runs (12 atoms): 14 s (3×3×3 k-mesh) and 23 s (5×5×5 k-mesh) on 4 vCPUs.", "Our DFT code, r²SCAN single point with band energies, 3 runs (12 atoms): from 13 s (3×3×3 k-mesh, bands at 5 k-points) to 76 s (4×4×4 k-mesh, bands at 4 k-points) on 4 vCPUs, summing to 1.9 min.", "Our DFT code, HSE06 single point with band energies (12 atoms, 3×3×3 k-mesh, bands at 3 k-points): 2.2 min on 16 vCPUs (AMD EPYC).", "Our DFT code, r²SCAN DFPT Γ-point phonons, permittivity and Born charges with their ground state (12 atoms, 36 k-points, 6×6×6 k-mesh for the density and further k-points of its own for the field's response): 9 s on one H100 GPU.", "pydefect, finite-size charge corrections, 40 runs: 2 to 3 s each on 4 vCPUs, summing to 85 s.", "Its runs, timed or not, include those on the perfect crystal, and the semilocal search for the defect's structures."]}}